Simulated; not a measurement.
{"formula": "Na3LiCe2S6", "space_group": "C2/m", "property": "electric field gradients and quadrupole couplings", "method": {"name": "r²SCAN", "program": "dft", "known_error": "In our tests on 74 crystals, 83 quadrupole couplings of various elements lay typically 10% from the measured ones, and within 25% four times in five, though small ones can be far off."}, "notes": ["The gradients are for atoms at rest. Vzz is the tensor's principal value of largest size. A coupling is the size of eQVzz/h, for the isotope's tabulated quadrupole moment Q (Stone, IAEA, INDC(NDS)-0833, 2021). A site's number counts its element's sites in the structure's order.", "Spin–orbit coupling is left out, which can move the gradients at and beside Ce. In our tests it moved some heavy elements' by next to nothing, and Bi's in Bi₂Se₃ by over half.", "The remaining notes are on the crystal's structure and ground state.", "r²SCAN leaves the 4f electron of trivalent Ce at the Fermi level, which can make an insulator a metal. A partly filled 4f shell has several states in r²SCAN, and a calculation can end in one that is up to 0.1 eV per atom above the lowest.", "The gap in r²SCAN is typically 20 to 30% too narrow, by our tests."], "caution": "Some of these results are doubtful; see the notes after them.", "structure": {"cell": {"a": 6.946, "b": 12.021, "c": 6.938, "beta": 109.46}, "sites": [["Na", "2a", 0, 0, 0], ["Na", "4g", 0, 0.3383, 0], ["Li", "2d", 0, 0.5, 0.5], ["Ce", "4h", 0, 0.1671, 0.5], ["S", "4i", 0.2331, 0, 0.7284], ["S", "8j", 0.2477, 0.3284, 0.7278]], "relaxed_in": "r²SCAN", "starting_structure": "a calculated one from the Alexandria database"}, "values": {"sites": {"Na1": {"Vzz_1e21_V_per_m2": -0.45, "asymmetry": 0.01, "Vzz_axis": "at 13° to its shortest bond (to S)", "isotope": "23Na", "quadrupole_coupling_size_MHz": 1.14, "highest_NQR_line_MHz": 0.571}, "Na2": {"Vzz_1e21_V_per_m2": -0.25, "asymmetry": 0.8, "Vzz_axis": "at 43° to its shortest bond (to S)", "isotope": "23Na", "quadrupole_coupling_size_MHz": 0.623, "highest_NQR_line_MHz": 0.343}, "Li": {"Vzz_1e21_V_per_m2": 0.026, "asymmetry": 0.01, "isotope": "7Li", "quadrupole_coupling_size_MHz": 0.025, "highest_NQR_line_MHz": 0.012}, "Ce": {"Vzz_1e21_V_per_m2": 5.21, "asymmetry": 0.1}, "S1": {"Vzz_1e21_V_per_m2": -0.41, "asymmetry": 0.44, "isotope": "33S", "quadrupole_coupling_size_MHz": 0.681, "highest_NQR_line_MHz": 0.351}, "S2": {"Vzz_1e21_V_per_m2": -0.47, "asymmetry": 0.57, "isotope": "33S", "quadrupole_coupling_size_MHz": 0.788, "highest_NQR_line_MHz": 0.415}}}, "ground_state": {"method": "r²SCAN", "program": "dft", "energy_above_hull_meV_per_atom": 8, "magnetic_order": "none"}, "notes_on_the_results": {"notes": ["Where the asymmetry is near 1, Vzz's sign and axis say little.", "The remaining notes are on the crystal's structure and ground state.", "Its Ce comes out tetravalent, with no moment, which is doubtful in a compound without N, O, F or Cl: in our tests Ce was trivalent in all 30 such compounds that had a gap and a measured structure, though most of their formulas ask for that. So the real crystal, if it exists, may have moments on Ce, and then a narrower gap or none, whatever the method's usual error."]}, "run_times": {"this_property": ["r²SCAN single point with electric field gradients (12 atoms, 135 k-points): 48 s on 4 vCPUs (Intel Xeon)."]}}